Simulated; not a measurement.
{"formula": "Gd(OH)2I", "space_group": "P2_1/m", "property": "orbital make-up of the electronic states", "method": {"name": "r²SCAN+rVV10, with Löwdin's projections of the states", "program": "our DFT code", "known_error": "In our tests on 61 crystals, our DFT code and VASP agreed within 0.05 eV on a centre and 1 point on a share nine times in ten, but another choice of orbitals often changes a share by 10 to 60% of itself, and typically moves a centre by 0.1 eV, or by 0.3 for an early metal's d and 0.7 for a metal's p."}, "notes": ["Our DFT code projects the states on free atoms' orbitals, made orthogonal by Löwdin's method, and our own script averages over energy, so counts and shares are approximate.", "A shell's centre is the mean energy of the middle 80% of its filled states, over all its element's atoms, and its marks are the means around their 10% and 90% points. Its count includes its share of the bonds, so a formally empty shell has one too.", "What a shell has below the lowest energy that is counted, as in the 2s bands of N, O and F, is left out, so its count can be short.", "r²SCAN puts Gd's filled 4f states about 3 eV too high, and its empty ones too low.", "Energies are from the valence-band top, and states are counted down to −12 eV. A shell may have gaps between its marks, so its centre is a mean and needn't be a level. Weight in a distant band can pull a mark far out, and the centre too.", "The shares of the highest filled and the lowest empty state are means over any states that are degenerate with them. Those within 0.3 eV can differ, since a flatter band nearby can outweigh that state.", "The rest of the states lies in shells that aren't named, such as most elements' outer s, or in no orbital, as between the atoms. Most metals' empty p shells aren't projected on, so their neighbours' counts and shares take in part of that weight.", "The d shell of Gd is wide enough to take in part of the neighbours' states, so its weight in the filled states can be too high.", "These states are calculated without spin–orbit coupling, which would split Gd 4f and I 5p.", "The remaining notes are on the crystal's structure and ground state.", "The gap in r²SCAN+rVV10 is typically 20 to 30% too narrow, by our tests.", "With spin–orbit coupling a gap in r²SCAN+rVV10 is usually too narrow, so it needn't be nearer the real one than the gap without.", "r²SCAN+rVV10 can choose the wrong magnetic order, or give one to a crystal that really has none."], "structure": {"cell": {"a": 6.342, "b": 3.86, "c": 7.448, "beta": 109.44}, "sites": [["Gd", "2e", 0.2081, 0.25, 0.3997], ["O", "2e", 0.0555, 0.25, 0.6468], ["O", "2e", 0.6071, 0.25, 0.4314], ["H", "2e", 0.1591, 0.25, 0.7764], ["H", "2e", 0.612, 0.25, 0.3028], ["I", "2e", 0.7198, 0.25, 0.9248]], "relaxed_in": "r²SCAN+rVV10", "starting_structure": "a calculated one, made by putting other elements into a structure from the Materials Project or the Crystallography Open Database and relaxing it with the learned potential PET-OMat"}, "values": {"filled_shells": {"Gd 5d": {"electrons_per_atom": 1.2, "centre_eV": -4.22, "lower_mark_eV": -7.5, "upper_mark_eV": -1.7}, "Gd 4f": {"electrons_per_atom": 7.1, "centre_eV": -4.53, "lower_mark_eV": -4.8, "upper_mark_eV": -4.0}, "O 2p": {"electrons_per_atom": 4.9, "centre_eV": -4.55, "lower_mark_eV": -7.3, "upper_mark_eV": -2.7}, "H 1s": {"electrons_per_atom": 0.3, "centre_eV": -7.16, "lower_mark_eV": -7.6, "upper_mark_eV": -5.2}, "I 5p": {"electrons_per_atom": 5.4, "centre_eV": -1.88, "lower_mark_eV": -3.5, "upper_mark_eV": -0.6}}, "shares_within_0.3_eV_of_the_valence_band_top_percent": {"I 5p": 90, "O 2p": 4, "Gd 5d": 4, "Gd 4f": 1, "the rest": 1}, "shares_within_0.3_eV_of_the_conduction_band_bottom_percent": {"Gd 4f": 97, "Gd 5d": 1, "the rest": 1}, "shares_of_the_highest_filled_state_percent": {"I 5p": 90, "Gd 5d": 5, "O 2p": 4, "Gd 4f": 1, "the rest": 1}, "shares_of_the_lowest_empty_state_percent": {"Gd 4f": 95, "Gd 5d": 3, "H 1s": 1, "the rest": 2}}, "ground_state": {"method": "r²SCAN+rVV10", "program": "our DFT code", "energy_above_hull_meV_per_atom": 0, "magnetic_order": "antiferromagnetic"}, "run_times": {"this_property": ["Our DFT code, r²SCAN+rVV10 single point with density of states (24 atoms, 80 k-points, 640-point k-mesh for the density of states, spin-polarised): 3.0 min on 16 vCPUs (Intel Xeon)."]}}